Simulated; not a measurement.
{"material": "amorphous As₄₅Ge₁₉Se₃₆", "family": "selector and phase-change alloys", "design": {"base": "As", "second": "Ge", "second_percent": 19, "third": "Se", "third_percent": 36, "fourth": null, "fourth_percent": 0}, "nominal_atomic_percent": {"As": 45.0, "Ge": 19.0, "Se": 36.0}, "method": "One cell of this glass, which learned potentials quenched from the melt and DFT then relaxed. One cell's values scatter about the glass's. The melts were cooled under a load, which was chosen to bring six trial glasses near their measured densities. So fast a quench leaves more disorder than a real glass has, and the composition may really crystallise or unmix. VASP then calculated the cells in r²SCAN+rVV10 at one k-point, without spin. A cell counts as relaxed if no force is over 0.15 eV/Å. A learned potential proposes how the ions follow a strain or a field, and directions in which it slides are pinned. That can leave one cell's modulus a fifth too high. The moduli are Voigt's averages, an upper bound. Neighbours are counted within 0.4 Å of the sum of their covalent radii but not across four-membered rings, and their means are over the atoms. The mean bond length averages each kind of bond's median. The formation energy is from the elements' crystals and molecules, whose runs had their own cutoff and k-meshes, with no correction. The electrons' responses are plain r²SCAN's. The spectrum is of independent electrons on a finer mesh, with the empty bands raised by HSE06's shift. Tauc's line is fitted where α is 100,000 to 400,000 per cm. The index is at 1550 nm, from that spectrum alone. The index leaves out the defects' absorption, below the Tauc gap or under 0.25 eV in r²SCAN. A nearly gapless cell's index can be a fifth from the others'.", "check_against_measurements": {"summary": "Against measurements on chalcogenide films and glasses, this method's mean error, and its root-mean-square error in a change, were: density 3% low and 4% (32 cases, and 1 with no value); Young's modulus 14% low and 20% (32 cases); index 7% high and 11% (18 cases); dielectric constant κ 4% high and 24% (8 cases, and 2 with no value); Tauc gap 22% low and 29% (27 cases). Over amorphous materials of all sorts, they were 1% high and 2% for 50 bond lengths, and 1% high and 13% for 53 coordination numbers. Between like materials the Tauc gap did no better than predicting no change. There were too few cases to judge dielectric constant κ. No formation energy or thermal conductivity was compared.", "properties": {"density": {"bar": "met", "least_change_taken_as_resolved": "10%"}, "Young's modulus": {"bar": "missed, with an error in a change of 20%, against a bar of 13% and 44% for predicting no change", "least_change_taken_as_resolved": "22%"}, "refractive index": {"bar": "missed, with an error in a change of 11%, against a bar of 3.5% and 22% for predicting no change", "least_change_taken_as_resolved": "13%"}, "mean bond length": {"bar": "missed, with an error in a change of 2.7% among films, against a bar of 2% and 22% for predicting no change", "least_change_taken_as_resolved": "4%"}, "mean coordination number": {"bar": "missed, with an error in a change of 13% (15% among films), against a bar of 10% and 69% for predicting no change", "least_change_taken_as_resolved": "17%"}}, "failed": {"Tauc gap, between like materials": "an error in a change of 29%, against a bar of 9% and 24% for predicting no change"}}, "atoms_in_the_cell": {"As": 46, "Ge": 19, "Se": 37}, "density_g_per_cm3": 4.451, "youngs_modulus_gpa": 24.415, "mean_coordination": 2.804, "mean_bond_length_angstrom": 2.442, "formation_energy_ev_per_atom": -0.032, "static_dielectric_constant": 12.147, "refractive_index": 3.042, "tauc_gap_ev": 1.251, "bulk_modulus_gpa": 19.053, "shear_modulus_gpa": 9.489, "electronic_dielectric_constant": 8.715, "hse06_gap_between_levels_at_gamma_ev": 1.432, "failures": [], "structure_from_the_learned_potential": {"cubic_cell_side_angstrom": 14.196, "positions_angstrom": {"As": [[2.688, 2.959, 7.257], [8.0, 9.005, 7.35], [1.529, 5.57, 7.805], [10.41, 8.371, 7.772], [5.049, 6.176, 3.173], [10.222, 5.231, 6.324], [13.461, 7.92, 9.64], [8.624, 0.871, 1.689], [7.753, 5.395, 5.944], [4.302, 3.811, 3.585], [10.476, 7.552, 5.403], [9.779, 0.847, 6.095], [1.608, 6.246, 4.139], [5.843, 7.593, 13.976], [6.43, 2.619, 3.78], [13.672, 6.922, 5.353], [8.185, 4.348, 3.745], [2.542, 9.411, 6.642], [0.963, 0.629, 5.15], [12.172, 12.268, 5.622], [4.852, 0.563, 9.685], [13.32, 0.001, 6.699], [9.967, 13.829, 8.237], [1.02, 3.868, 4.62], [2.506, 0.518, 7.069], [7.113, 13.089, 1.669], [3.159, 6.26, 6.093], [9.115, 1.225, 13.452], [4.498, 4.177, 6.022], [6.991, 13.485, 4.156], [8.6, 11.768, 4.916], [1.175, 6.908, 10.907], [6.869, 0.996, 10.941], [0.509, 4.55, 11.476], [13.788, 4.716, 6.465], [3.894, 6.582, 0.997], [6.889, 1.09, 8.472], [7.994, 7.763, 5.185], [1.206, 11.211, 14.142], [5.167, 9.841, 0.707], [10.392, 13.384, 4.385], [7.651, 13.012, 7.961], [9.848, 6.105, 8.588], [13.299, 5.48, 13.795], [0.831, 7.205, 13.351], [0.512, 7.805, 7.438]], "Ge": [[7.198, 3.391, 10.802], [6.935, 8.273, 10.834], [2.813, 12.735, 11.139], [0.065, 14.096, 1.61], [9.884, 4.293, 12.088], [13.875, 9.243, 14.125], [4.963, 12.347, 4.92], [12.15, 6.639, 1.436], [12.018, 5.933, 9.681], [2.822, 0.971, 13.577], [3.996, 2.796, 9.296], [1.46, 12.513, 4.538], [7.728, 11.904, 10.119], [2.429, 3.027, 11.163], [8.327, 11.173, 2.554], [10.259, 9.428, 0.224], [8.975, 12.029, 12.193], [4.326, 11.464, 8.621], [13.637, 3.585, 2.733]], "Se": [[13.99, 12.087, 2.91], [13.815, 13.021, 13.746], [1.497, 10.772, 11.826], [0.769, 4.329, 0.948], [1.238, 11.445, 6.66], [9.49, 3.152, 10.032], [4.055, 13.208, 13.243], [13.2, 3.82, 9.784], [5.63, 4.494, 9.385], [3.828, 3.091, 13.118], [12.591, 1.409, 2.405], [10.576, 13.545, 13.034], [4.78, 7.49, 11.854], [9.904, 7.151, 0.807], [3.204, 8.795, 1.669], [9.783, 10.676, 10.334], [2.142, 1.044, 1.682], [3.347, 11.893, 3.273], [8.179, 10.268, 13.617], [4.56, 0.302, 5.891], [7.2, 5.834, 2.212], [5.811, 10.627, 10.582], [11.039, 6.372, 11.844], [6.52, 7.524, 8.5], [2.968, 9.428, 8.961], [10.892, 2.861, 13.706], [6.524, 9.553, 2.711], [11.728, 4.98, 3.088], [7.626, 4.731, 12.701], [5.127, 10.448, 6.359], [10.611, 10.582, 2.232], [11.902, 1.912, 6.227], [11.092, 11.775, 7.685], [11.934, 9.771, 12.8], [13.36, 8.553, 2.179], [1.217, 0.987, 11.764], [6.589, 2.156, 1.45]]}}, "structure_relaxed_by_dft": {"cubic_cell_side_angstrom": 14.245, "positions_angstrom": {"As": [[2.629, 2.963, 7.269], [8.02, 8.961, 7.431], [1.541, 5.648, 7.821], [10.416, 8.306, 7.876], [5.107, 6.23, 3.212], [10.25, 5.173, 6.31], [13.52, 7.869, 9.697], [8.594, 0.899, 1.716], [7.778, 5.321, 5.975], [4.249, 3.886, 3.579], [10.524, 7.535, 5.476], [9.848, 0.883, 6.188], [1.699, 6.261, 4.141], [5.875, 7.681, 14.106], [6.345, 2.637, 3.81], [13.756, 6.96, 5.267], [8.165, 4.326, 3.73], [2.439, 9.357, 6.704], [1.027, 0.586, 5.071], [12.17, 12.311, 5.514], [4.847, 0.507, 9.595], [13.409, 14.179, 6.615], [10.062, 13.83, 8.288], [1.07, 3.877, 4.628], [2.487, 0.523, 7.051], [7.157, 13.1, 1.663], [3.224, 6.315, 6.127], [9.069, 1.264, 13.524], [4.472, 4.152, 6.039], [6.998, 13.562, 4.141], [8.62, 11.894, 4.978], [1.217, 6.844, 10.878], [6.723, 0.969, 11.076], [0.485, 4.51, 11.51], [13.862, 4.779, 6.446], [3.911, 6.676, 1.055], [6.998, 1.098, 8.618], [7.998, 7.714, 5.248], [1.271, 11.281, 14.172], [5.185, 9.929, 0.78], [10.383, 13.532, 4.386], [7.718, 13.059, 8.03], [9.868, 6.004, 8.607], [13.346, 5.503, 13.837], [0.838, 7.235, 13.335], [0.463, 7.83, 7.427]], "Ge": [[7.15, 3.38, 10.876], [6.929, 8.287, 10.918], [2.91, 12.836, 11.181], [0.082, 14.193, 1.589], [9.861, 4.343, 12.145], [13.965, 9.303, 14.14], [4.991, 12.399, 4.958], [12.245, 6.721, 1.432], [12.059, 5.856, 9.678], [2.881, 0.977, 13.645], [3.978, 2.761, 9.294], [1.475, 12.494, 4.512], [7.753, 11.95, 10.187], [2.452, 3.009, 11.192], [8.388, 11.211, 2.616], [10.329, 9.494, 0.235], [9.017, 12.076, 12.243], [4.342, 11.518, 8.581], [13.725, 3.641, 2.743]], "Se": [[14.058, 12.163, 2.849], [13.904, 13.091, 13.77], [1.533, 10.88, 11.83], [0.809, 4.49, 1.008], [1.008, 11.323, 6.536], [9.461, 3.082, 10.166], [4.091, 13.245, 13.346], [13.27, 3.774, 9.768], [5.616, 4.466, 9.4], [3.901, 3.08, 13.126], [12.655, 1.481, 2.342], [10.559, 13.618, 13.182], [4.792, 7.536, 11.971], [9.972, 7.234, 0.875], [3.21, 8.89, 1.742], [9.835, 10.733, 10.398], [2.156, 1.104, 1.685], [3.402, 11.986, 3.255], [8.228, 10.291, 13.662], [4.578, 0.315, 5.902], [7.192, 5.789, 2.15], [5.785, 10.695, 10.575], [11.093, 6.378, 11.852], [6.57, 7.471, 8.59], [2.983, 9.476, 8.993], [10.814, 2.929, 13.835], [6.595, 9.59, 2.766], [11.855, 5.095, 3.16], [7.594, 4.851, 12.691], [5.131, 10.48, 6.356], [10.67, 10.661, 2.253], [11.997, 1.888, 6.249], [11.192, 11.804, 7.634], [12.007, 9.837, 12.842], [13.465, 8.645, 2.154], [1.278, 0.933, 11.83], [6.508, 2.101, 1.472]]}}, "run_times": ["melt and quench on a learned NEP in LAMMPS, and an anneal on PET-MAD-S 1.6, 6 runs (98 to 102 atoms): 899 to 1,220 s each on 4 vCPUs (AMD EPYC, Intel Xeon).", "r²SCAN+rVV10 relaxation in VASP, 6 runs (98 to 102 atoms): 329 to 1,824 s each on 16 vCPUs (AMD EPYC, Intel Xeon).", "r²SCAN response to a field in VASP, 4 runs (98 to 102 atoms): 1,366 to 2,480 s each on 16 vCPUs (AMD EPYC, Intel Xeon).", "r²SCAN+rVV10 force constants in VASP, 4 runs (98 to 102 atoms): 426 to 891 s each on 16 vCPUs (AMD EPYC, Intel Xeon).", "r²SCAN+rVV10 elastic constants in VASP, 6 runs (98 to 102 atoms): 579 to 1,179 s each on 16 vCPUs (AMD EPYC, Intel Xeon).", "HSE06 levels in VASP, 4 runs (98 to 102 atoms): 172 to 239 s each on 16 vCPUs (AMD EPYC).", "r²SCAN optical spectrum in VASP, 4 runs (98 to 102 atoms): 527 to 850 s each on 16 vCPUs (AMD EPYC, Intel Xeon)."]}